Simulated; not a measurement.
{"material": "amorphous Ga₀.₉Si₀.₁O₁.₁₃N₀.₂₈ on GaN", "family": "amorphous insulators on GaN and silicon carbide", "design": {"channel": "GaN", "host": "Ga", "guest": "Si", "share": 0.1, "nitrogen": 0.2}, "what": "one cell of amorphous Ga₀.₉Si₀.₁O₁.₁₃N₀.₂₈", "formula": "Ga47N15O58Si5", "method": "Quenched from the melt with the learned potential PET-MAD, which also gave the vibrations, and relaxed with its cell in r²SCAN (our DFT code). The gap with vibrations is from one snapshot, so its difference from the gap at rest is noisy. A gap is at Γ. It passes over one filled level for every 20 anions, and up to as many empty ones that are spread over fewer than ten atoms. The optical permittivity is from r²SCAN in VASP.", "check_against_measurements": {"summary": "Barriers for holes were compared with 18 photoemission values from three groups, mostly of simple oxides on GaN. A change of insulator within one group's values was 0.63 eV off, against 1.03 eV for predicting no change, but among the metal oxides alone it was hardly better than predicting no change. Barriers for electrons failed the same check (1.6 eV off, no better than no change), and oxynitrides, the interface's own dipole and the other properties are unchecked.", "properties": {"barrier for holes": {"bar": "missed, with an error in a change of 0.63 eV, where 0.5 was allowed and predicting no change gives 1.03", "least_change_taken_as_resolved": "0.65 eV"}}, "failed": {"barrier for electrons": "an error in a change of 1.63 eV, against a bar of 0.50 and 1.60 for predicting no change"}}, "caveats": ["By our own rule, a cell is partly crystallised if its cations' strongest Bragg peak is over half a perfect crystal's. Glassy ones have 0.15 to 0.4 of it, and some lie between.", "The hybrid's gaps of these glasses can miss those of real films by about 2 eV either way. Silica's is 9.9 eV against a measured 8.9 (Afanas'ev and Stesmans, 2000), and MgO's barriers on GaN are 2.3 eV for holes and 0.1 for electrons, against a measured 1.2 and 2.8 (Supardan and colleagues, 2019)."], "caution": "Some of these results are doubtful; see the notes after them.", "quench_ps": 15.0, "partly_crystallised": false, "density_g_cm3": 4.836, "optical_permittivity_zz": 3.671, "gap_ev": {"r2scan": 2.173, "hse06": 3.168, "dielectric_dependent_pbe0": 4.113, "dielectric_dependent_pbe0_with_vibrations": 3.92}, "cations": {"Ga": {"anions_around": 4.277, "median_bond_angstrom": 1.893}, "Si": {"anions_around": 4.0, "median_bond_angstrom": 1.665}}, "largest_force_left_ev_angstrom": 0.049, "structure_from_learned_potential": {"lattice_angstrom": [[11.622, 0.0, 0.0], [0.0, 11.622, 0.0], [0.0, 0.0, 11.622]], "sites_fractional": [["Ga", 0.5164, 0.724, 0.1419], ["N", 0.2738, 0.4917, 0.9871], ["O", 0.8256, 0.1094, 0.7925], ["O", 0.3799, 0.3628, 0.8184], ["Ga", 0.9915, 0.4066, 0.8213], ["Ga", 0.0039, 0.6871, 0.2096], ["O", 0.4146, 0.4707, 0.2409], ["Ga", 0.7375, 0.1211, 0.4113], ["Ga", 0.3391, 0.4743, 0.6093], ["Ga", 0.5408, 0.9217, 0.9922], ["Ga", 0.3138, 0.0433, 0.908], ["O", 0.2902, 0.1889, 0.9662], ["O", 0.8064, 0.6683, 0.8535], ["O", 0.1891, 0.4031, 0.3483], ["Si", 0.0024, 0.0992, 0.5323], ["Ga", 0.3778, 0.4273, 0.0912], ["Ga", 0.4349, 0.7094, 0.9025], ["O", 0.694, 0.3101, 0.6349], ["Ga", 0.727, 0.3127, 0.7877], ["Ga", 0.9063, 0.2799, 0.0176], ["N", 0.8235, 0.9691, 0.1767], ["Ga", 0.5212, 0.35, 0.8809], ["O", 0.0941, 0.112, 0.8908], ["O", 0.5273, 0.3861, 0.0347], ["O", 0.9624, 0.1392, 0.0967], ["O", 0.2131, 0.9492, 0.9905], ["O", 0.6096, 0.4866, 0.4162], ["Si", 0.7112, 0.3977, 0.3689], ["O", 0.4415, 0.5693, 0.8389], ["O", 0.3107, 0.2973, 0.1576], ["Si", 0.3276, 0.4898, 0.8505], ["O", 0.9461, 0.3578, 0.667], ["O", 0.53, 0.1965, 0.171], ["Ga", 0.5219, 0.1202, 0.7367], ["O", 0.4729, 0.1906, 0.6057], ["O", 0.0142, 0.5654, 0.1101], ["O", 0.6149, 0.6179, 0.2069], ["O", 0.5006, 0.4509, 0.6124], ["O", 0.6669, 0.2722, 0.4241], ["Ga", 0.1138, 0.4901, 0.016], ["Ga", 0.0728, 0.0261, 0.0359], ["O", 0.9629, 0.8028, 0.317], ["N", 0.7232, 0.3951, 0.2268], ["Ga", 0.7915, 0.0034, 0.6669], ["Ga", 0.6437, 0.8539, 0.7868], ["Ga", 0.3843, 0.1643, 0.1015], ["Si", 0.8366, 0.1169, 0.1605], ["Ga", 0.8321, 0.8869, 0.0241], ["Ga", 0.7585, 0.5469, 0.1825], ["Ga", 0.2322, 0.7923, 0.0215], ["O", 0.8306, 0.4197, 0.445], ["O", 0.6255, 0.0029, 0.7124], ["O", 0.388, 0.7652, 0.0492], ["O", 0.3742, 0.0507, 0.7623], ["O", 0.9046, 0.7539, 0.0686], ["O", 0.1008, 0.9965, 0.1991], ["Ga", 0.6282, 0.5348, 0.6705], ["O", 0.5705, 0.8732, 0.1425], ["N", 0.0488, 0.3435, 0.9923], ["Ga", 0.0936, 0.8742, 0.6547], ["Ga", 0.3264, 0.198, 0.5234], ["O", 0.4452, 0.0454, 0.0013], ["N", 0.0346, 0.5564, 0.8762], ["O", 0.7929, 0.5316, 0.6504], ["O", 0.8746, 0.6911, 0.5286], ["Ga", 0.6755, 0.9205, 0.2537], ["Ga", 0.6397, 0.3008, 0.1283], ["O", 0.2428, 0.7276, 0.8781], ["Ga", 0.3284, 0.3511, 0.3091], ["Ga", 0.5409, 0.314, 0.5264], ["N", 0.6971, 0.9401, 0.94], ["N", 0.9887, 0.0028, 0.652], ["O", 0.2713, 0.3319, 0.5881], ["O", 0.4187, 0.6965, 0.2808], ["Ga", 0.2595, 0.7221, 0.2831], ["O", 0.2512, 0.5345, 0.7373], ["Ga", 0.9171, 0.6259, 0.9713], ["O", 0.6364, 0.6909, 0.698], ["Ga", 0.8081, 0.6954, 0.6881], ["Ga", 0.1062, 0.3441, 0.6089], ["N", 0.4241, 0.2631, 0.4045], ["Ga", 0.5126, 0.5674, 0.3178], ["Ga", 0.1336, 0.6504, 0.7881], ["O", 0.8311, 0.1638, 0.2899], ["O", 0.8761, 0.1683, 0.5203], ["Ga", 0.39, 0.893, 0.7115], ["O", 0.2787, 0.0614, 0.4539], ["Ga", 0.608, 0.9149, 0.4743], ["Ga", 0.1591, 0.2582, 0.9108], ["O", 0.3003, 0.5533, 0.48], ["Ga", 0.7122, 0.1038, 0.9189], ["N", 0.6822, 0.8097, 0.3727], ["Ga", 0.9198, 0.5373, 0.5358], ["O", 0.1635, 0.7501, 0.1553], ["O", 0.1425, 0.6291, 0.3398], ["O", 0.6393, 0.4577, 0.8233], ["O", 0.5786, 0.6815, 0.9863], ["Ga", 0.9665, 0.9546, 0.283], ["O", 0.1302, 0.3334, 0.774], ["O", 0.7903, 0.853, 0.7189], ["Ga", 0.3148, 0.9082, 0.4978], ["O", 0.7888, 0.533, 0.0284], ["O", 0.86, 0.6172, 0.2814], ["O", 0.2589, 0.8653, 0.3556], ["N", 0.4852, 0.8474, 0.8366], ["Ga", 0.9744, 0.0471, 0.8112], ["O", 0.3513, 0.0746, 0.2321], ["O", 0.4674, 0.8992, 0.555], ["N", 0.073, 0.49, 0.5306], ["Ga", 0.4839, 0.1368, 0.315], ["O", 0.7439, 0.9998, 0.5185], ["O", 0.1007, 0.1943, 0.5496], ["Ga", 0.2243, 0.0138, 0.3016], ["O", 0.8516, 0.3395, 0.8753], ["Si", 0.1714, 0.5188, 0.4252], ["O", 0.035, 0.7417, 0.7076], ["N", 0.6022, 0.0365, 0.3529], ["Ga", 0.823, 0.7378, 0.3846], ["O", 0.0205, 0.0217, 0.4173], ["Ga", 0.6845, 0.5876, 0.9195], ["Ga", 0.8364, 0.3134, 0.5672], ["N", 0.6048, 0.2126, 0.8472], ["O", 0.9592, 0.9511, 0.944], ["N", 0.2504, 0.8631, 0.6358], ["N", 0.7587, 0.1985, 0.0575]]}, "structure_after_r2scan": {"lattice_angstrom": [[10.967, 0.055, -0.007], [0.055, 12.143, -0.048], [-0.007, -0.048, 11.744]], "sites_fractional": [["Ga", 0.5166, 0.7204, 0.1498], ["N", 0.2765, 0.4974, 0.9852], ["O", 0.8366, 0.1064, 0.7697], ["O", 0.388, 0.3721, 0.8196], ["Ga", 0.9767, 0.4088, 0.8159], ["Ga", 0.9912, 0.7013, 0.1932], ["O", 0.4194, 0.4617, 0.2385], ["Ga", 0.7402, 0.1243, 0.4081], ["Ga", 0.3471, 0.4761, 0.6103], ["Ga", 0.5213, 0.9025, 0.0033], ["Ga", 0.3216, 0.052, 0.9104], ["O", 0.3039, 0.1942, 0.9645], ["O", 0.781, 0.6777, 0.8551], ["O", 0.1814, 0.4173, 0.3451], ["Si", 0.0219, 0.0951, 0.5278], ["Ga", 0.3768, 0.4266, 0.0895], ["Ga", 0.4226, 0.7115, 0.9006], ["O", 0.7007, 0.2887, 0.6384], ["Ga", 0.7511, 0.2397, 0.7778], ["Ga", 0.9025, 0.2758, 0.0161], ["N", 0.8241, 0.9762, 0.1731], ["Ga", 0.5395, 0.3491, 0.8762], ["O", 0.1031, 0.1203, 0.8894], ["O", 0.5316, 0.3775, 0.0331], ["O", 0.9646, 0.1423, 0.09], ["O", 0.2198, 0.9567, 0.9878], ["O", 0.6058, 0.4839, 0.4144], ["Si", 0.7118, 0.3986, 0.3705], ["O", 0.4459, 0.5784, 0.8336], ["O", 0.2973, 0.3053, 0.1556], ["Si", 0.3343, 0.4934, 0.8503], ["O", 0.9521, 0.3389, 0.6665], ["O", 0.5246, 0.2037, 0.1832], ["Ga", 0.5173, 0.1179, 0.7304], ["O", 0.4646, 0.1824, 0.6017], ["O", 0.0118, 0.5813, 0.0988], ["O", 0.6154, 0.6172, 0.2195], ["O", 0.5109, 0.4332, 0.6142], ["O", 0.6707, 0.2749, 0.4239], ["Ga", 0.1061, 0.4913, 0.0115], ["Ga", 0.0748, 0.0326, 0.0331], ["O", 0.962, 0.8085, 0.3128], ["N", 0.7335, 0.3966, 0.2299], ["Ga", 0.8028, 0.9942, 0.6581], ["Ga", 0.651, 0.8801, 0.8018], ["Ga", 0.3769, 0.1768, 0.1082], ["Si", 0.8359, 0.1182, 0.1599], ["Ga", 0.8322, 0.8979, 0.0217], ["Ga", 0.7595, 0.5434, 0.1837], ["Ga", 0.2242, 0.8059, 0.0241], ["O", 0.8346, 0.4203, 0.4509], ["O", 0.6278, 0.0056, 0.7081], ["O", 0.3903, 0.7962, 0.0486], ["O", 0.3722, 0.0417, 0.7643], ["O", 0.9006, 0.7639, 0.0584], ["O", 0.0987, 0.9915, 0.1907], ["Ga", 0.6409, 0.5156, 0.6754], ["O", 0.5791, 0.8616, 0.1467], ["N", 0.0487, 0.3469, 0.0043], ["Ga", 0.0907, 0.8624, 0.6545], ["Ga", 0.3064, 0.1967, 0.5235], ["O", 0.4694, 0.0522, 0.0048], ["N", 0.0214, 0.552, 0.8719], ["O", 0.8182, 0.5277, 0.6667], ["O", 0.8667, 0.6842, 0.5252], ["Ga", 0.6753, 0.9247, 0.2557], ["Ga", 0.6374, 0.3061, 0.1396], ["O", 0.2358, 0.7273, 0.8874], ["Ga", 0.3228, 0.3526, 0.307], ["Ga", 0.5338, 0.3027, 0.5274], ["N", 0.6869, 0.9481, 0.949], ["N", 0.9982, 0.9982, 0.6432], ["O", 0.2787, 0.3391, 0.591], ["O", 0.4077, 0.6884, 0.2735], ["Ga", 0.247, 0.7305, 0.2891], ["O", 0.2511, 0.5363, 0.7378], ["Ga", 0.9043, 0.6326, 0.9657], ["O", 0.6269, 0.6637, 0.6668], ["Ga", 0.7925, 0.6927, 0.686], ["Ga", 0.1148, 0.3534, 0.6198], ["N", 0.4099, 0.2604, 0.406], ["Ga", 0.5012, 0.5643, 0.3225], ["Ga", 0.1275, 0.6445, 0.79], ["O", 0.8393, 0.1612, 0.2886], ["O", 0.8964, 0.1699, 0.5091], ["Ga", 0.3968, 0.8897, 0.7093], ["O", 0.2984, 0.0562, 0.447], ["Ga", 0.6139, 0.9225, 0.4732], ["Ga", 0.1608, 0.2659, 0.9163], ["O", 0.3207, 0.5461, 0.475], ["Ga", 0.6442, 0.1031, 0.9645], ["N", 0.684, 0.8204, 0.3722], ["Ga", 0.9221, 0.5401, 0.5405], ["O", 0.1564, 0.7579, 0.1562], ["O", 0.1425, 0.636, 0.3565], ["O", 0.6454, 0.4584, 0.8266], ["O", 0.5564, 0.6689, 0.0], ["Ga", 0.9646, 0.9531, 0.2793], ["O", 0.1336, 0.3429, 0.7849], ["O", 0.786, 0.8495, 0.7114], ["Ga", 0.3176, 0.9104, 0.4963], ["O", 0.7802, 0.5398, 0.0284], ["O", 0.8622, 0.6257, 0.2752], ["O", 0.2607, 0.8694, 0.3534], ["N", 0.4872, 0.8414, 0.8369], ["Ga", 0.9882, 0.0499, 0.8041], ["O", 0.3377, 0.0818, 0.2261], ["O", 0.4751, 0.9005, 0.5578], ["N", 0.0827, 0.4937, 0.5405], ["Ga", 0.4698, 0.1349, 0.3214], ["O", 0.7551, 0.0068, 0.5121], ["O", 0.1295, 0.1845, 0.5561], ["Ga", 0.2159, 0.0134, 0.3068], ["O", 0.8486, 0.3199, 0.8725], ["Si", 0.1771, 0.5244, 0.4283], ["O", 0.0279, 0.7401, 0.7136], ["N", 0.5993, 0.04, 0.3534], ["Ga", 0.8223, 0.7367, 0.3838], ["O", 0.0456, 0.0252, 0.4074], ["Ga", 0.6645, 0.5832, 0.9196], ["Ga", 0.842, 0.3074, 0.5581], ["N", 0.5977, 0.2033, 0.8464], ["O", 0.9632, 0.9587, 0.9362], ["N", 0.2537, 0.8565, 0.6303], ["N", 0.7454, 0.1961, 0.0661]]}, "notes_on_the_results": {"known_limit": "Against 12 measured cases on GaN and SiC, ten of this method's conduction edges were within about 0.8 eV, as often high as low. MgO's was about 3 eV too low, and that of an oxide of Al and Ti 1.5 eV too high. So a change in the barrier for electrons between insulators was no better than predicting none. "}, "run_times": ["r²SCAN and HSE06 on the channel's crystal in our DFT code (4 atoms): 11 s on 16 vCPUs (Intel Xeon).", "melt, quench and vibrations of the glass with PET-MAD, 6 runs (125 atoms): 1,609 to 3,774 s each on 4 vCPUs (AMD EPYC, Intel Xeon).", "r²SCAN relaxation of the glass in our DFT code, 6 runs (125 atoms): 182 to 498 s each on 16 vCPUs (AMD EPYC, Intel Xeon).", "levels of the glass in our DFT code, once with HSE06 and twice with dielectric-dependent PBE0, 6 runs (125 atoms): 555 to 906 s each on 16 vCPUs (AMD EPYC, Intel Xeon).", "melt and quench of the insulator on the channel with PET-MAD, 10 runs (316 atoms): 1,056 to 1,974 s each on 16 vCPUs (AMD EPYC, Intel Xeon).", "r²SCAN relaxation of the stack in our DFT code, 10 runs (406 atoms): 410 to 877 s each on 16 vCPUs (AMD EPYC, Intel Xeon)."]}